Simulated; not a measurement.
{"material": "GaN with Lu on 16.7% of the cation sites, as a (0001) film at +1% biaxial strain", "series": ["GaN with 8 X on cation sites, in a cell of 48 formula units, as a film at +1% strain: the element X changes", "GaN with n Lu on cation sites, in a cell of 48 formula units, as a film at +1% strain: the number n changes", "GaN with 8 Lu on cation sites, in a cell of 48 formula units, as a film: the strain changes"], "method": "Plane-wave PAW DFT in our DFT code, with static nuclei, in a neutral periodic cell of 48 formula units, Ga40Lu8N48. Structures were searched with the learned potential PET-MAD, which also proposed the steps, and relaxed on r²SCAN+rVV10's forces at the k-point (¼, ¼, ¼). Values in r²SCAN, PBEsol and LDA are each relaxed again in that functional, on its own lattice, and HSE06's are single points on the r²SCAN+rVV10 structures. Energies, gaps and charges are taken on four k-points that include Γ, after a search for lower electronic states, which also tries spin in the main method, and in the others if the gap is narrow. A gap is between the last filled and the first empty level there, a defect's included. The smooth cutoff is centred at 570 eV, or 510 eV in HSE06. The film is a bulk cell with no surfaces, whose plane is held at this strain from the same composition's stress-free wurtzite phase (positive is tensile). Its height is free. The cations are in one fixed quasi-random arrangement. Coordinations are Hoppe's effective ones, with their weighted bond lengths. The dopants' and vacancies' sites aren't searched again in the reversed state, so it can differ in energy. Uniform reversal is a climbing elastic band on which the columns of atoms along c are held in step. The atoms are otherwise free. A barrier is its top over the starting state. That top wasn't tested for a second unstable direction, so a lower way may lie beside it. The polarisation is half the charge that a reversal moves along c, by Berry phases. Those phases, and the images' and the reversed state's energies, are at (¼, ¼, ¼). The steepest slope is the field along c at which the band's own path would run downhill throughout. Nothing is relaxed in a field, so it only estimates the intrinsic coercive field. Real films switch by nuclei and moving walls, at lower fields. The free path holds no atoms, and its barrier depends on the cell's size. It was searched with PET-MAD, on which its way between the saddles rests. The other methods have only the saddle that is highest in the main one.", "known_errors": ["The checks against measurements give mean differences, for r²SCAN+rVV10 unless another method is named. Our marks were set beforehand. A value's is in brackets, and changes between compositions or stresses have to be within 50% of their size, with 80% going the right way.", "The polarisation, against the remanent one of AlScN, AlBN, AlYN, AlGdN, GaScN and ZnMgO films: 7% off on 15 values (mark 10%); the changes are 37% off; 6 of 6 go the right way. This met our marks.", "The steepest slope of a uniform reversal's energy against its polarisation, in stress-free cells, against alloy films' coercive fields: 4.0 times as large on 9 values (mark 50%). This missed our marks. In clamped AlScN it's 6 times. Films switch by nuclei and moving walls.", "That slope's relative changes, against those of coercive fields: the changes are 39% off; 12 of 14 go the right way. This met our marks.", "Barriers have no measured values. Other dopants weren't checked, nor the effects of vacancies.", "VASP's r²SCAN+rVV10 differs by 1% on 6 barriers (of 228 meV per formula unit on average).", "In undoped crystals, on 24 barriers (of 409 meV per formula unit on average), the differences from the RPA are 3% for r²SCAN+rVV10, 4% for r²SCAN, 8% for PBEsol, 4% for LDA and 2% for HSE06.", "The free path is searched twice, the second time harder, and the lower sound one is kept. ", "Our DFT code warns that the Berry phases' mesh is coarse, but 2×2×4 k-points changed 7 polarisations by 0.2% at most.", "Another quasi-random arrangement of the dopants changed 12 uniform barriers by 4% on average, and 19 meV per formula unit at most."], "starting_state": {"r²SCAN+rVV10": {"a_A": 3.298, "c_A": 5.188, "c_over_a": 1.573, "mean_u": 0.3847, "least_and_most_buckling_of_a_column_A": [0.36, 0.67], "volume_per_cation_site_A3": 24.43, "by_element": {"Ga": {"coordination": 4.0, "bond_A": 1.965, "bader_charge_e": 1.64}, "Lu": {"coordination": 4.0, "bond_A": 2.166, "bader_charge_e": 1.96}, "N": {"coordination": 3.8, "bond_A": 1.984, "bader_charge_e": -1.7}}, "mean_stress_in_the_plane_GPa": 3.4}, "gap_eV": {"r²SCAN+rVV10": 2.26, "HSE06": 3.1}}, "uniform_reversal": {"by the layered hexagonal structure": {"motion": "Each buckled layer flattens, and buckles the other way.", "barrier_meV_per_formula_unit": {"r²SCAN+rVV10": 405.5, "r²SCAN": 405.1, "PBEsol": 383.1, "LDA": 400.4, "HSE06": 416.6}, "polarisation_uC_per_cm2": {"r²SCAN+rVV10": 118.7, "r²SCAN": 118.4, "PBEsol": 118.7, "LDA": 121.0}, "steepest_slope_as_a_field_there_and_back_MV_per_cm": {"r²SCAN+rVV10": [33.3, 33.6], "r²SCAN": [33.4, 33.7], "PBEsol": [31.3, 31.6], "LDA": [33.0, 33.3]}, "reversed_state's_energy_meV_per_formula_unit": {"r²SCAN+rVV10": 1.1, "r²SCAN": 1.0, "PBEsol": 0.9, "LDA": 1.1}, "r²SCAN+rVV10": {"anions'_mean_travel_against_the_cations_A": 1.196, "effective_charge_of_an_anion_over_that_travel_e": -3.03, "images": {"charge_switched_uC_per_cm2": [0.0, 6.7, 21.4, 41.7, 64.9, 90.8, 119.0, 146.9, 172.7, 196.2, 216.9, 231.0, 237.5], "energy_meV_per_formula_unit": [0.0, 13.6, 64.4, 159.7, 273.6, 367.9, 405.9, 368.8, 275.0, 158.7, 61.6, 13.4, 1.1], "largest_force_left_eV_per_A": 0.03}}, "top": {"r²SCAN+rVV10": {"a_A": 3.298, "c_A": 4.937, "c_over_a": 1.497, "mean_u": 0.5002, "least_and_most_buckling_of_a_column_A": [-0.01, 0.01], "volume_per_cation_site_A3": 23.25, "by_element": {"Ga": {"coordination": 3.1, "bond_A": 1.879, "bader_charge_e": 1.68}, "Lu": {"coordination": 4.3, "bond_A": 2.148, "bader_charge_e": 1.95}, "N": {"coordination": 3.0, "bond_A": 1.899, "bader_charge_e": -1.72}}, "mean_stress_in_the_plane_GPa": -13.2}, "gap_eV": {"r²SCAN+rVV10": 1.93, "HSE06": 2.75}}}}, "lowest_free_path_found": {"search": "PET-MAD relaxed 10 paths, towards 1 reversed state. The one that was kept, by its r²SCAN+rVV10 top, began as the route by the layered hexagonal structure, taken by single columns. It has 21 high summits in PET-MAD, of which r²SCAN+rVV10 refined 1.", "barrier_meV_per_formula_unit": {"r²SCAN+rVV10": 95.3, "r²SCAN": 90.4, "PBEsol": 89.4, "LDA": 95.6, "HSE06": 88.2}, "r²SCAN+rVV10": {"barrier_eV_per_cell": 4.57, "barrier_over_the_lowest_uniform_one": 0.24, "columns_at_the_top": {"under a fifth of the way": 14, "on their way": 1, "over four fifths of the way": 9}}, "top": {"r²SCAN+rVV10": {"a_A": 3.298, "c_A": 5.25, "c_over_a": 1.592, "mean_u": 0.4756, "least_and_most_buckling_of_a_column_A": [-0.68, 0.68], "volume_per_cation_site_A3": 24.72, "by_element": {"Ga": {"coordination": 3.9, "bond_A": 1.955, "bader_charge_e": 1.65}, "Lu": {"coordination": 4.0, "bond_A": 2.167, "bader_charge_e": 1.97}, "N": {"coordination": 3.8, "bond_A": 1.975, "bader_charge_e": -1.7}}, "mean_stress_in_the_plane_GPa": 1.4}, "gap_eV": {"r²SCAN+rVV10": 2.08, "HSE06": 2.92}}}, "changes": {"from": "GaN with Lu on 16.7% of the cation sites, as a (0001) film at 0% biaxial strain", "the barrier to uniform reversal by the layered hexagonal structure, in meV per formula unit": {"r²SCAN+rVV10": -49.8, "r²SCAN": -45.4, "PBEsol": -48.2, "LDA": -52.2, "HSE06": -45.9, "methods_agree_on_the_sign": "yes"}, "the barrier on the lowest free path found, in meV per formula unit": {"r²SCAN+rVV10": -6.4, "r²SCAN": -5.9, "PBEsol": -5.8, "LDA": -6.1, "HSE06": -5.8, "methods_agree_on_the_sign": "yes"}, "the polarisation that reverses by the layered hexagonal structure, in μC/cm²": {"r²SCAN+rVV10": -4.5, "r²SCAN": -4.4, "PBEsol": -4.5, "LDA": -4.6, "methods_agree_on_the_sign": "yes"}}, "r²SCAN+rVV10_structure_at_the_top_by_the_layered_hexagonal_structure": {"cell_A": [[9.894, 0.0, 0.0], [0.0, 11.424, 0.0], [0.0, 0.0, 9.875]], "fractional_positions": {"Ga": "0.0025 0.0021 0.9683; 0.1640 0.2481 0.9660; 0.9992 0.1635 0.2191; 0.1650 0.4096 0.2246; 0.9917 0.9998 0.4731; 0.1562 0.2466 0.4755; 0.9941 0.1685 0.7234; 0.1586 0.4094 0.7156; 0.0063 0.5004 0.9705; 0.1626 0.7558 0.9660; 0.0076 0.6741 0.2174; 0.1634 0.9248 0.2185; 0.9941 0.5019 0.4723; 0.1589 0.7520 0.4733; 0.9969 0.6660 0.7252; 0.1583 0.9224 0.7214; 0.3281 0.0014 0.9690; 0.4970 0.2499 0.9659; 0.3283 0.1705 0.2196; 0.4972 0.4002 0.2231; 0.5063 0.2451 0.4794; 0.3282 0.1620 0.7232; 0.3301 0.4935 0.9679; 0.4991 0.7499 0.9687; 0.4972 0.9286 0.2206; 0.5055 0.7523 0.4737; 0.5045 0.9213 0.7203; 0.8355 0.2560 0.9722; 0.6664 0.1624 0.2192; 0.6743 0.9986 0.4724; 0.8321 0.2489 0.4709; 0.6725 0.1636 0.7241; 0.8389 0.4202 0.7238; 0.6667 0.5008 0.9752; 0.8403 0.7457 0.9736; 0.8394 0.9196 0.2181; 0.6720 0.5001 0.4700; 0.8370 0.7509 0.4696; 0.6780 0.6733 0.7231; 0.8377 0.9152 0.7241", "Lu": "0.3314 0.0022 0.4720; 0.5093 0.4106 0.7244; 0.3284 0.6641 0.2139; 0.3302 0.4904 0.4700; 0.3313 0.6714 0.7246; 0.6683 0.9999 0.9700; 0.8384 0.4156 0.2203; 0.6670 0.6716 0.2215", "N": "0.0004 0.0039 0.2158; 0.1603 0.2467 0.2112; 0.9955 0.1627 0.4791; 0.1419 0.4061 0.4718; 0.9953 0.0051 0.7258; 0.1631 0.2449 0.7305; 0.9954 0.1681 0.9637; 0.1673 0.4132 0.9690; 0.0209 0.5132 0.2159; 0.1582 0.7657 0.2042; 0.0003 0.6640 0.4796; 0.1472 0.9120 0.4717; 0.0018 0.5000 0.7270; 0.1495 0.7613 0.7354; 0.0022 0.6640 0.9631; 0.1665 0.9218 0.9686; 0.3297 0.0063 0.2304; 0.4996 0.2389 0.2177; 0.3304 0.1872 0.4707; 0.5216 0.4071 0.4863; 0.3299 0.9967 0.7107; 0.4997 0.2271 0.7270; 0.3314 0.1659 0.9721; 0.4974 0.4170 0.9600; 0.3345 0.4769 0.2352; 0.4943 0.7705 0.2174; 0.3315 0.6801 0.4711; 0.5173 0.9137 0.4797; 0.3197 0.4897 0.7039; 0.5189 0.7576 0.7251; 0.3314 0.6611 0.9687; 0.4824 0.9120 0.9614; 0.6687 0.9986 0.2111; 0.8330 0.2342 0.2314; 0.6688 0.1616 0.4734; 0.8331 0.4167 0.4631; 0.6743 0.9996 0.7315; 0.8311 0.2559 0.7119; 0.6690 0.1841 0.9701; 0.8384 0.4202 0.9810; 0.6472 0.4901 0.2075; 0.8511 0.7585 0.2346; 0.6687 0.6642 0.4642; 0.8328 0.9157 0.4688; 0.6871 0.5128 0.7376; 0.8383 0.7535 0.7087; 0.6694 0.6701 0.9802; 0.8506 0.9064 0.9736"}}, "run_times": ["one route's r²SCAN+rVV10 relaxations and elastic bands in our DFT code, with starts and steps from PET-MAD (96 atoms): 1,792 s on 8 vCPUs (Intel Xeon).", "a search for paths with PET-MAD, and its r²SCAN+rVV10 saddles in our DFT code, 2 runs (96 atoms): 2,148 to 5,495 s each on 16 vCPUs (Intel Xeon).", "r²SCAN+rVV10 single points in our DFT code, with a search for lower electronic states and Bader charges (96 atoms): 722 s on 8 vCPUs (AMD EPYC).", "the phases, bands and saddle relaxed again in r²SCAN, in our DFT code, with steps from PET-MAD (96 atoms): 1,147 s on 8 vCPUs (Intel Xeon).", "r²SCAN single points in our DFT code, with a search for lower electronic states (96 atoms): 155 s on 8 vCPUs (Intel Xeon).", "the phases, bands and saddle relaxed again in PBEsol, in our DFT code, with steps from PET-MAD (96 atoms): 693 s on 8 vCPUs (Intel Xeon).", "PBEsol single points in our DFT code, with a search for lower electronic states (96 atoms): 127 s on 8 vCPUs (Intel Xeon).", "the phases, bands and saddle relaxed again in LDA, in our DFT code, with steps from PET-MAD (96 atoms): 819 s on 8 vCPUs (Intel Xeon).", "LDA single points in our DFT code, with a search for lower electronic states (96 atoms): 70 s on 8 vCPUs (AMD EPYC).", "HSE06 single points in our DFT code, with a search for lower electronic states (96 atoms): 34 s on one H100.", "r²SCAN+rVV10 single points in our DFT code, with a search for lower electronic states and Berry phases (96 atoms): 427 s on 8 vCPUs (Intel Xeon).", "r²SCAN single points in our DFT code, with a search for lower electronic states and Berry phases (96 atoms): 311 s on 8 vCPUs (Intel Xeon).", "PBEsol single points in our DFT code, with a search for lower electronic states and Berry phases (96 atoms): 361 s on 8 vCPUs (Intel Xeon).", "LDA single points in our DFT code, with a search for lower electronic states and Berry phases (96 atoms): 260 s on 8 vCPUs (Intel Xeon)."]}